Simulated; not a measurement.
{"formula": "Zn2Sn2As3P", "space_group": "C2", "property": "quasiparticle band gap", "method": {"name": "G₀W₀ from r²SCAN, without phonons or spin–orbit coupling, but for the values that name the coupling", "program": "dft", "known_error": "In our tests on 16 semiconductors with heavy atoms, none an oxide, G₀W₀ from r²SCAN missed the measured band gap by 0.2 eV on average without spin–orbit coupling, and by 0.13 with it."}, "notes": ["For the gap with spin–orbit coupling, each band edge is moved as the coupling moves it in r²SCAN.", "The DFT code gives the quasiparticle levels, and our own scripts extrapolate them in plane waves and k-points and interpolate them onto a denser mesh of k-points."], "structure": {"cell": {"a": 12.968, "b": 5.792, "c": 5.775, "beta": 116.44}, "sites": [["Zn", "4c", 0.1206, 0, 0.8604], ["Sn", "4c", 0.1244, 0.4877, 0.3776], ["As", "2a", 0, 0.7662, 0], ["As", "4c", 0.2499, 0.7416, 0.7769], ["P", "2b", 0, 0.2252, 0.5]], "relaxed_in": "r²SCAN+rVV10", "starting_structure": "a calculated one from the Open Quantum Materials Database"}, "values": {"band_gap_eV": 0.96, "gap_type": "direct", "valence_top_at": "Γ", "conduction_bottom_at": "Γ", "least_direct_gap_eV": 0.96, "numerical_error_eV": 0.07, "quasiparticle_weight_at_valence_top": 0.75, "quasiparticle_weight_at_conduction_bottom": 0.77, "gap_between_the_same_states_in_r²SCAN_eV": 0.6, "gap_between_the_same_states_with_bare_exchange_eV": 5.6, "band_gap_with_spin_orbit_eV": 0.89, "least_direct_gap_with_spin_orbit_eV": 0.89}, "ground_state": {"method": "r²SCAN+rVV10", "program": "dft", "energy_above_hull_meV_per_atom": 2, "band_gap_eV": 0.58, "band_gap_with_spin_orbit_eV": 0.51, "magnetic_order": "none"}, "notes_on_the_results": {"notes": ["G₀W₀ starts from r²SCAN without rVV10, whose gap on this structure is 0.60 eV.", "On 72 k-points, with the screening and the empty bands cut off at 100 eV, G₀W₀'s gap is an unconverged 0.99 eV. Extrapolating the mesh, from 30 and 72 points, changes that by +0.06 eV. Extrapolating the basis, by runs with harder PAW files and cutoffs of up to 260 eV on a coarser mesh, and by a remainder that is fitted to higher cutoffs in small cells, changes it by −0.09 eV. The numerical error is about ±0.07 eV, mostly from the basis."]}, "run_times": {"this_property": ["G₀W₀@r²SCAN quasiparticle energies with their ground state, 4 runs (8 atoms): from 12 s (4 k-points, 492 bands, 100 eV screening cutoff) to 71 s (30 k-points, 492 bands, 100 eV screening cutoff) on 4 vCPUs (AMD EPYC), summing to 2.1 min.", "G₀W₀@r²SCAN quasiparticle energies with their ground state, 2 runs (8 atoms): 29 s (4 k-points, 1,916 bands, 260 eV screening cutoff) and 38 s (72 k-points, 492 bands, 100 eV screening cutoff) on 16 vCPUs (AMD EPYC).", "r²SCAN+rVV10 single point with band energies (8 atoms, 135 k-points, bands at 28 k-points): 12 s on 4 vCPUs (AMD EPYC 9R45).", "r²SCAN+rVV10 single point with band energies (8 atoms, 135 k-points, bands at 1 k-point): 5 s on 16 vCPUs (AMD EPYC).", "r²SCAN single point, 2 runs (8 atoms): 11 s (48 k-points) and 22 s (200 k-points) on 4 vCPUs (AMD EPYC).", "r²SCAN single point with band energies, 2 runs (8 atoms, 135 k-points): 5 s (bands at 1 k-point) and 15 s (bands at 172 k-points) on 16 vCPUs (AMD EPYC).", "r²SCAN single point with band energies (8 atoms, 135 k-points, bands at 5 k-points): 19 s on 4 vCPUs (AMD EPYC).", "r²SCAN+SOC single point with band energies (8 atoms, 75 k-points, with a search for the band edges over many further k-points): 3 s on one H100 GPU.", "Together these used 37 vCPU-minutes and 3 s of an H100."]}}